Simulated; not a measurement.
{"formula": "Ca3Ti2O7", "space_group": "Imm2", "property": "Pockels effect", "method": {"name": "r²SCAN perturbation theory for χ⁽²⁾, the Raman tensors, the Born charges and the vibrations at Γ, in a clamped cell at 0 K and at low optical frequency", "program": "The DFT code, with our own scripts for combining those by Veithen, Gonze and Ghosez's formula", "known_error": "In our tests on ten bulk crystals with gaps over 1.5 eV in r²SCAN, a main entry was typically 16% from the measured one and 0.6 to 1.3 times it, but three or four times off against films of AlN and GaN, and other entries were rougher."}, "notes": ["r is in Voigt's notation, with x, y and z along a, b and c. Symmetry gives the entries that aren't listed, and all change sign in the inverted crystal.", "Each largest value is over all polarisations of the light and directions of the field. The field's sense, which isn't given, is the one that makes r positive, and its parts' signs follow that.", "A field E changes the refractive index n by −n³rE/2.", "The remaining notes are on the crystal's structure and ground state.", "The gap in r²SCAN is typically 20 to 30% too narrow, by our tests."], "values": {"largest_r_pm_per_V": 25.7, "largest_n3r_pm_per_V": 268, "largest_n3r_over_the_permittivity_along_the_field_pm_per_V": 4.14, "of_the_largest_r": {"light_polarised": "at θ = 32° from z and φ = 0° from x", "field": "at θ = 38° from z and φ = 0° from x", "electrons_part_pm_per_V": 0.86, "ions_part_pm_per_V": 24.8, "clamped_permittivity_along_the_field": 91.6, "vibrations_that_give_most": [{"frequency_cm-1": 123, "part_pm_per_V": 6.58, "kinetic_energy": "67% on Ca and 32% on O"}, {"frequency_cm-1": 94, "part_pm_per_V": 5.93, "kinetic_energy": "60% on O and 40% on Ca"}]}, "of_the_largest_n3r_over_the_permittivity": {"light_polarised": "at θ = 27° from z and φ = 90° from x", "field": "at θ = 50° from z and φ = 90° from x", "refractive_index": 2.179, "r_pm_per_V": 17.2, "electrons_part_pm_per_V": 0.93, "ions_part_pm_per_V": 16.2, "clamped_permittivity_along_the_field": 42.8, "vibrations_that_give_most": [{"frequency_cm-1": 123, "part_pm_per_V": 5.88, "kinetic_energy": "67% on Ca and 32% on O"}, {"frequency_cm-1": 103, "part_pm_per_V": 2.13, "kinetic_energy": "74% on Ca and 25% on O"}]}, "r_pm_per_V": {"r33": -23.9, "r51": -17.5, "r23": -14.9, "r13": -10.9, "r42": -4.83}, "electrons_parts_pm_per_V": {"r33": -0.74, "r51": -0.57, "r23": -0.72, "r13": -0.55, "r42": -0.73}, "ions_parts_pm_per_V": {"r33": -23.1, "r51": -17.0, "r23": -14.1, "r13": -10.3, "r42": -4.1}, "refractive_indices_for_light_polarised": {"along a": 2.212, "along b": 2.192, "along c": 2.175}}, "measured": ["Measured on Ca3Ti2O7 (Cmc21): refractive index 2.22 (at 589 nm, in the basal plane).", "Measured on Ca3Ti2O7 (Cmc21): refractive index 2.16 (at 589 nm, along c)."], "structure": {"cell": {"a": 3.84, "b": 19.425, "c": 3.882}, "sites": [["Ca", "2a", 0, 0, 0], ["Ca", "4d", 0, 0.1851, 0.0416], ["Ti", "4d", 0, 0.3991, 0.0499], ["O", "2b", 0, 0.5, 0.0966], ["O", "4d", 0, 0.0986, 0.5791], ["O", "4d", 0, 0.3004, 0.0902], ["O", "4d", 0, 0.4007, 0.5739]], "relaxed_in": "r²SCAN", "starting_structure": "a calculated one from the Alexandria database"}, "ground_state": {"method": "r²SCAN", "program": "dft", "energy_above_hull_meV_per_atom": 45, "magnetic_order": "none"}, "notes_on_the_results": {"notes": ["The electrons' response keeps r²SCAN's own gap, which is about 2.6 eV on its k-mesh, though a mesh can miss the band edges. The cell is clamped, as above its acoustic resonances, so the part that a piezoelectric strain adds is left out.", "The product n³r is largest for about the same light and field as r.", "The remaining notes are on the crystal's structure and ground state.", "Another structure of this formula, one from the Materials Project in space group Cmc2_1, lies 35 meV per atom below the crystal."]}, "run_times": {"this_property": ["r²SCAN DFPT Raman tensors and χ⁽²⁾ with their ground state (12 atoms, 4×4×4 k-mesh, 8×8×8 k-mesh for the density and further k-points of its own for the field's response): 5.2 min on 16 vCPUs (Intel Xeon).", "r²SCAN DFPT Γ-point phonons, permittivity and Born charges with their ground state (12 atoms, 60 k-points, further k-points of its own for the field's response): 32 s on 16 vCPUs (Intel Xeon).", "r²SCAN DFPT Γ-point phonons with their ground state (12 atoms, 240 k-points): 40 s on 16 vCPUs (Intel Xeon).", "Together these used 1.7 vCPU-hours."]}}